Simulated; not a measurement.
{"formula": "ZnSiP2", "space_group": "I-42d", "property": "the elastic constants, and the bulk, shear and Young's moduli", "method": {"name": "small strains, starting from the crystal as relaxed in vdW-DF2", "program": "VASP 6.6.1", "run_in": "vdW-DF2", "as_run": ["VASP strained the relaxed crystal, in vdW-DF2."], "in_general": "The cell is strained slightly along each independent direction, its atoms are relaxed, and the elastic constants are read from the stresses, in the ground state's own method and magnetic order. The moduli are Hill's means for a dense polycrystal at 0 K. They say how a perfect crystal gives at first, and nothing of when it yields or breaks. Our DFT code, VASP or ABINIT gives the forces and stresses, and our own scripts fit the constants to them. Outside our DFT code they also relax the atoms, and they correct VASP's stress for its cutoff."}, "notes": ["VASP strained the relaxed crystal, in vdW-DF2."], "values": {"bulk_modulus_in_GPa": 70, "shear_modulus_in_GPa": 51, "Young's_modulus_in_GPa": 123}, "structure": {"cell": {"a": 5.534, "c": 10.727}, "sites": [["Zn", "4a", 0, 0, 0], ["Si", "4b", 0, 0, 0.5], ["P", "8d", 0.2705, 0.25, 0.125]], "relaxed_in": "vdW-DF2", "starting_structure": "a calculated one from the Open Quantum Materials Database"}, "notes_on_the_results": {"notes": ["Elastic constants in GPa (atoms relaxed under strains of about 1%, x along a and y in the plane of a and b): C₁₁ = 118, C₁₂ = 42.0, C₁₃ = 47.9, C₃₃ = 117, C₄₄ = 65.9, C₆₆ = 62.3.", "A polycrystal, by Hill's mean: bulk modulus 70.0 GPa, shear modulus 51.1 GPa, Young's modulus 123 GPa, Poisson's ratio 0.21."]}, "run_times": {"this_calculation": ["The learned potential PET-OMat, finite-difference Hessian to precondition DFT's relaxation, 4 runs (8 atoms): 11 to 15 s each on 4 vCPUs (AMD EPYC), summing to 50 s.", "VASP, vdW-DF2 relaxation in a fixed cell for the elastic constants, 4 runs (8 atoms, 147 k-points): from 64 s (2 steps) to 2.1 min (3 steps) on 16 vCPUs, summing to 6.9 min.", "Together these used 1.9 vCPU-hours."]}}